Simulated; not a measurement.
{"formula": "Sr6Y2Ga4O15", "space_group": "C2", "property": "point defect", "of": {"defect": "La on Sr's site", "site": ["Sr", "2b", 0, 0.9406, 0.5]}, "method": {"name": "r²SCAN supercell at one k-point, searched from several starting structures in PBEsol, corrected for its size, and set against HSE06's band edges", "program": "VASP 6.6.1, with our DFT code for the band edges and the permittivity, and pydefect 0.10.1 for the correction"}, "notes": ["This La has its usual valence at a charge of +1, so at −1 the last electrons may be trapped on the host's atoms beside it. Only the nearest neighbours are listed, so longer bonds may be left out. HSE06 often makes so wide a gap too narrow, by a few tenths of an eV or, in the widest, by over 2 eV, so levels may lie further from one edge or both than is given, and one just inside the true gap may be missed. The edges' error also passes into the formation energies of charged states, and of those with a shallow or localised carrier.", "The remaining notes are on the crystal's structure and ground state.", "The gap in r²SCAN is typically 20 to 30% too narrow, by our tests."], "caution": "Some of these results are doubtful; see the notes after them.", "values": {"host_band_gap_eV": 5.23, "stable_charges": [1], "further_charges_may_be_stable": true, "transition_levels": [], "formation_energy_with_fermi_level_at_valence_band_top_eV": {"+1": -3.5}, "formation_energy_with_fermi_level_in_mid_gap_eV": -0.88, "growth_for_these_energies": {"favours_the_defect": "most", "chemical_potentials_from_elements_at_0_K_eV": {"La": -3.61, "Sr": -2.28}, "in_equilibrium_with": ["solid SrGa₄ from the Materials Project", "solid Y₂O₃ from the Materials Project", "solid La₃GaO₆ from the Materials Project", "solid La₃Y₂Ga₃O₁₂ (structure by analogy)"]}}, "structure": {"cell": {"a": 17.705, "b": 5.808, "c": 7.825, "beta": 90.61}, "sites": [["Sr", "2a", 0, 0, 0], ["Sr", "2b", 0, 0.9406, 0.5], ["Sr", "4c", 0.1581, 0.5839, 0.97], ["Sr", "4c", 0.1764, 0.562, 0.503], ["Y", "4c", 0.1569, 0.0553, 0.2458], ["Ga", "4c", 0.0124, 0.51, 0.2348], ["Ga", "4c", 0.1898, 0.0695, 0.7585], ["O", "2a", 0, 0.5402, 0], ["O", "4c", 0.0404, 0.2116, 0.2696], ["O", "4c", 0.0738, 0.6372, 0.6862], ["O", "4c", 0.0919, 0.718, 0.2659], ["O", "4c", 0.1356, 0.0378, 0.9558], ["O", "4c", 0.1631, 0.0563, 0.5302], ["O", "4c", 0.2331, 0.3515, 0.2222], ["O", "4c", 0.2378, 0.3517, 0.7705]], "relaxed_in": "r²SCAN", "starting_structure": "a guess, made by putting other elements into another crystal's structure, and relaxing or resizing it with learned potentials"}, "ground_state": {"method": "r²SCAN", "program": "our DFT code", "energy_above_hull_meV_per_atom": 0, "magnetic_order": "none"}, "notes_on_the_results": {"notes": ["Charges from +1 to −1 were calculated, in a supercell of 81 atoms whose images lie 9.7 Å apart. There, at one mean-value k-point, away from Γ, VASP relaxed 14 defect structures with PBEsol, and then, with r²SCAN, the best at each charge that the defect held. A relaxation stops, often at its first step in the second functional, once it is predicted to gain under 4 meV more in the first or 8 meV in the second, and that gain is counted. One that runs out of steps may have up to 50 meV left. The size correction (after Kumagai and Oba) uses a static permittivity of 14 to 26 by axis. Of three sites it is on the one that is lowest at a charge of +1, by 0.27 and 0.38 eV in PBEsol. Its other charges were started only there, and on another site its levels may differ. Of the four sites that Sr has, only three were calculated.", "Aligned by the mean electrostatic potential, HSE06's valence-band top lies 0.77 eV below r²SCAN's, and its conduction-band bottom 0.23 eV above r²SCAN's, whose gap is 4.23 eV with the supercell's settings. Unless it is said below, a deep level stays put while those edges move, so its depth changes by that edge's shift.", "At a charge of +1, it has 8 O at 2.38 to 2.91 Å, where Sr had 8 O at 2.50 to 2.97 Å. At a charge of −1, it has 7 O at 2.41 to 2.73 Å, where Sr had 8 O at 2.50 to 2.97 Å (of which 1 O is now 3.31 Å away), and one O atom has moved 1.3 Å off its site.", "The following capture's numbers are only for information, and aren't settled, since the energy of one of its two charges isn't. At a charge of 0 the defect can capture a hole from the valence-band top, which frees 4.57 eV. The atoms then move, by 6.5 amu^½ Å in mass-weighted distance, and give 2.16 eV to phonons, so the emission peaks at 2.40 eV. Of that relaxation, 0.40 eV is the correction for the cell's size, mostly for the ions' polarisation beyond it. The motion and its forces are only those within the cell. By the forces that set off that motion, the phonons' mean energy is 42 meV, and so the Huang–Rhys factor is 51. That makes the band 0.71 eV wide at half its height in the cold, and 0.87 eV at 300 K. The two states' parabolas cross 0.67 eV up, which is the classical barrier to capture without light. Any error in HSE06's gap passes into these energies. This capture is at the level (+1/0), 4.57 eV above the valence-band top and 0.67 eV below the conduction-band bottom. That isn't among the levels above, since the state at a charge of 0 misses being stable by 0.16 eV where it comes nearest. In that state the electron traps itself. 33% of its orbital is on one Ga, with 41% in all on three O nearby. The Ga's 4 bonds to O, of 1.82 to 1.87 Å, lengthen by between 0.07 and 0.25 Å. The Ga moves 0.30 Å relative to those neighbours.", "At a charge of −1 at least one starting structure didn't settle, or rearranged the whole cell, and is left out. Where La has a partly filled d or f shell, its levels are less sure, since r²SCAN misplaces such a shell.", "At a charge of −1, but for the move of the conduction-band bottom to HSE06's, electrons are bound hardly more deeply than in the perfect crystal, if at all, and may lie on the host. So that charge isn't counted. Whether a charge more negative than +1 is stable isn't known, since that turns on an energy that this method can't give.", "These numbers aren't settled, and are only for information. With the Fermi level at the valence-band top, the formation energy came out at 1.07 eV at a charge of 0 and 5.31 eV at −1. Counted from the valence-band top, the runs put the level (+1/−1) at 4.40 eV.", "O₂ is taken as no richer than at 1000 K and 1 bar, and all else is at 0 K. With the Fermi level less than 3.50 eV above the valence-band top its energy is below zero, so it would form until it had pushed the Fermi level back."], "on_the_method": {"known_error": "Twenty donors' levels were 0.15 eV from measured ones on average, but the seven deeper than 0.1 eV were 0.4 off and the worst 1.4; formation energies were 0.5 eV off for Schottky and Frenkel pairs, nearly all in halides, and a like calculation of neutral oxygen vacancies was 0.8 eV off."}}, "run_times": {"this_property": ["Our DFT code, r²SCAN single point (27 atoms, 24 k-points): 29 s on 4 vCPUs (AMD EPYC).", "Our DFT code, HSE06 single point with band energies (27 atoms, 15 k-points, bands at 2 k-points): 1.8 min on 16 vCPUs (AMD EPYC).", "Our DFT code, r²SCAN single point with band energies (27 atoms, 50 k-points, bands at 4 k-points): 13 s on 16 vCPUs (AMD EPYC).", "Our DFT code, r²SCAN DFPT Γ-point phonons, permittivity and Born charges with their ground state (27 atoms, 24 k-points, further k-points of its own for the field's response): 2.1 min on 16 vCPUs (AMD EPYC).", "pydefect, finite-size charge corrections, 19 runs: 2 to 3 s each on 4 vCPUs, summing to 48 s.", "Its runs, timed or not, include those on the perfect crystal, and any on an element, but not those behind its hull of competing phases."]}}